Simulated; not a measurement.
{"formula": "CoPSe", "space_group": "Pbca", "property": "point defect", "of": {"defect": "Se vacancy"}, "method": {"name": "DD-RSH-CAM supercell at one k-point, with the atoms held where r²SCAN left them after a search in PBEsol, and corrected for its size", "program": "VASP 6.6.1, with our DFT code for the band gap and the permittivities, and pydefect 0.10.1 for the correction", "known_error": "Seven anion vacancies' levels were 0.2 eV from measured ones on average."}, "notes": ["Charges from +2 to −4 were calculated, in a supercell of 96 atoms whose images lie 11.3 Å apart. There, at one mean-value k-point, away from Γ, VASP relaxed 23 defect structures with PBEsol, and then, with r²SCAN, the best at each charge that the defect held. A relaxation stops, often at its first step in the second functional, once it is predicted to gain under 4 meV more in the first or 8 meV in the second, and that gain is counted. One that runs out of steps may have up to 50 meV left. The size correction (after Kumagai and Oba) uses a static permittivity of 22 to 23 by axis."], "caution": "Some of these results are doubtful; see the notes after them.", "structure": {"cell": {"a": 5.577, "b": 5.659, "c": 11.191}, "sites": [["Co", "8c", 0.0135, 0.1787, 0.1198], ["P", "8c", 0.1264, 0.6807, 0.5648], ["Se", "8c", 0.1184, 0.0703, 0.3237]], "relaxed_in": "r²SCAN", "starting_structure": "a calculated one from the Materials Project"}, "values": {}, "ground_state": {"method": "r²SCAN", "program": "our DFT code", "energy_above_hull_meV_per_atom": 0, "magnetic_order": "none"}, "notes_on_the_results": {"notes": ["VASP then ran DD-RSH-CAM on five of the defect's structures and on the perfect cell, with the atoms held. Those are the states that were stable in r²SCAN or might become so, and the hybrid hasn't tested any other charge. The valence-band top is the perfect cell's highest level, moved by r²SCAN's step from its k-point to the true top, and the gap of 1.7 eV is DD-RSH-CAM's by our DFT code. DD-RSH-CAM's share of exact exchange falls from 100% at short range to 5% at long range, which is the inverse of the crystal's electronic permittivity, and is half way between at 0.3 Å. Where a band edge is made of d levels whose shell isn't full, DD-RSH-CAM's gap can be far too wide: by 1 to 3 eV in the monoxides from MnO to NiO (Liu et al., 2020, J. Phys.: Condens. Matter 32, 015502). In our tests it is 0.7 eV too wide in TiO₂, whose shell is empty, and in LiCoO₂, whose cobalt has no moment, it is 6.5 eV where HSE06 gives 4.2.", "Its levels in DD-RSH-CAM aren't settled, since not every run finished soundly.", "Counting from the valence-band top, the study from r²SCAN's energies, in HSE06's gap of 1.5 eV, has (+2/+1) at 0.51 eV; (+1/0) at 0.64 eV. That puts (+2/+1) 0.96 eV and (+1/0) 0.83 eV below HSE06's conduction-band bottom. Not all of that study's levels are settled.", "These further numbers aren't settled. By DD-RSH-CAM's own states, at +2, 0 and −3, (+2/−3) lies 0.06 eV above the valence-band top. The energy of so spread a hole depends on the cell. At its one k-point, the perfect crystal's highest filled level lies 0.14 eV below the valence-band top, and the hole gains up to 0.09 eV by exchange with itself.", "The remaining notes are on the crystal's structure and ground state.", "At its size, the gap in r²SCAN is typically 20 to 40% too narrow, by our tests, and can be under half the real one."]}, "run_times": {"this_property": ["Our DFT code, r²SCAN DFPT permittivity and Born charges with their ground state (24 atoms, 64 k-points, further k-points of its own for the field's response): 2.4 min on 16 vCPUs (Intel Xeon).", "Our DFT code, RPA@r²SCAN dielectric matrix at one q-point with its ground state (24 atoms, 2 k-points, 1,473 empty bands, 150 eV screening cutoff): 75 s on 16 vCPUs (Intel Xeon).", "Our DFT code, DD-RSH-CAM single point (24 atoms, 75 k-points): 12 min on 16 vCPUs (Intel Xeon).", "Our DFT code, DD-RSH-CAM's screened stand-in single point with band energies (24 atoms, 75 k-points, bands at 6 k-points): 8.7 min on 32 vCPUs (Intel Xeon).", "Our DFT code, r²SCAN single point (24 atoms, 24 k-points): 16 s on 4 vCPUs (Intel Xeon).", "Our DFT code, HSE06 single point with band energies (24 atoms, 75 k-points, bands at 6 k-points): 9.3 min on 32 vCPUs (Intel Xeon).", "Our DFT code, r²SCAN single point with band energies (24 atoms, 64 k-points, bands at 4 k-points): 47 s on 4 vCPUs (Intel Xeon).", "Our DFT code, r²SCAN DFPT Γ-point phonons, permittivity and Born charges with their ground state (24 atoms, 64 k-points, further k-points of its own for the field's response): 4.0 min on 16 vCPUs (Intel Xeon).", "pydefect, finite-size charge corrections, 29 runs: 1 to 4 s each on 4 vCPUs, summing to 67 s.", "Its runs, timed or not, include those on the perfect crystal, and the semilocal search for the defect's structures."]}}